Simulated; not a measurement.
{"formula": "Sr2Au3", "space_group": "Immm", "property": "electric field gradients and quadrupole couplings", "method": {"name": "r²SCAN", "program": "dft", "known_error": "These runs use's own PAW data, which differ from the ground state's."}, "notes": ["The gradients are for atoms at rest. Vzz is the tensor's principal value of largest size. A coupling is the size of eQVzz/h, for the isotope's tabulated quadrupole moment Q (Stone, IAEA, INDC(NDS)-0833, 2021). A site's number counts its element's sites in the structure's order.", "Spin–orbit coupling is left out, which can move the gradients at and beside Au. In our tests it moved some heavy elements' by next to nothing, and Bi's in Bi₂Se₃ by over half."], "caution": "Some of these results are doubtful; see the notes after them.", "values": {"sites": {"Sr": {"Vzz_1e21_V_per_m2": -3.67, "asymmetry": 0.89, "isotope": "87Sr", "quadrupole_coupling_size_MHz": 27.1, "highest_NQR_line_MHz": 4.21}, "Au1": {"Vzz_1e21_V_per_m2": 27.1, "asymmetry": 0.5, "Vzz_axis": "along c", "isotope": "197Au", "quadrupole_coupling_size_MHz": 358, "highest_NQR_line_MHz": 186}, "Au2": {"Vzz_1e21_V_per_m2": 30.2, "asymmetry": 0.33, "Vzz_axis": "along c", "isotope": "197Au", "quadrupole_coupling_size_MHz": 399, "highest_NQR_line_MHz": 203}}}, "structure": {"cell": {"a": 4.393, "b": 6.801, "c": 8.749}, "sites": [["Sr", "4i", 0, 0, 0.2832], ["Au", "2b", 0, 0.5, 0.5], ["Au", "4g", 0, 0.2899, 0]], "relaxed_in": "r²SCAN", "starting_structure": "a calculated one from the Open Quantum Materials Database"}, "ground_state": {"method": "r²SCAN", "program": "dft", "energy_above_hull_meV_per_atom": 35, "magnetic_order": "none"}, "notes_on_the_results": {"notes": ["By Löwdin's projections in the DFT code, Au1's d orbitals hold 9.73 electrons, and dxy + dx²−y² − (dxz + dyz)/2 − dz² is 0.00, with z along the axis of Vzz; Au2's d orbitals hold 9.71 electrons, and dxy + dx²−y² − (dxz + dyz)/2 − dz² is +0.02, with z along the axis of Vzz. These counts move charge from anions to cations, so they compare only between sites with like neighbours, and to about 0.03 electron. A positive imbalance makes Vzz more positive, but uneven p orbitals, which aren't counted, often outweigh it.", "The gradient at Au1 and Au2 is less sure than the known error says. Those of linear gold(I) were 11 to 38% too small, and those of square-planar gold(III) up to 1.9 mm/s off, most of all where the measured one is near zero.", "At Sr, a coarser mesh of k-points may change the gradient by up to a quarter, or by 0.04 × 10²¹ V/m² where it is small.", "Where the asymmetry is near 1, Vzz's sign and axis say little.", "The remaining notes are on the crystal's structure and ground state.", "Another structure of this formula, one from Alexandria in space group Cmcm, lies 24 meV per atom below the crystal."]}, "run_times": {"this_property": ["r²SCAN single point with electric field gradients (5 atoms, 3,200 k-points): 1.9 min on 4 vCPUs (Intel Xeon).", "r²SCAN single point with electric field gradients on a coarser k-mesh as a check (5 atoms, 1,536 k-points): 39 s on 4 vCPUs (Intel Xeon).", "r²SCAN single point (5 atoms, 720 k-points): 16 s on 4 vCPUs (AMD EPYC).", "Together these used 11 vCPU-minutes."]}}